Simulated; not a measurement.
{"formula": "HfGeTe4", "space_group": "Cmc2_1", "property": "band gap", "method": {"name": "HSE06, without phonons or spin–orbit coupling, but for the values that name the coupling", "program": "dft"}, "notes": ["The change that spin–orbit coupling makes to the gap is from HSE06 made self-consistent with it.", "In our tests on 16 gaps under 4 eV, HSE06 with the coupling was 0.2 eV narrower than measured on average, and it can be 1 eV narrower in an ionic crystal.", "Coordinates of k are in the reciprocal axes of the conventional cell."], "values": {"band_gap_eV": 0.78, "gap_type": "indirect", "valence_top_at": "zone-boundary point k = (0, 1, 0)", "conduction_bottom_at": "zone-boundary point k = (0, 0, 0.5)", "least_direct_gap_eV": 0.87, "least_direct_gap_at": "zone-boundary point k = (0, 1, 0)", "band_gap_with_spin_orbit_eV": 0.65, "least_direct_gap_with_spin_orbit_eV": 0.73}, "structure": {"cell": {"a": 3.996, "b": 16.154, "c": 11.028}, "sites": [["Hf", "4a", 0, 0.1531, 0], ["Ge", "4a", 0, 0.2716, 0.1893], ["Te", "4a", 0, 0.1208, 0.7276], ["Te", "4a", 0, 0.2231, 0.4237], ["Te", "4a", 0, 0.3982, 0.6869], ["Te", "4a", 0, 0.4805, 0.4696]], "relaxed_in": "r²SCAN+rVV10", "starting_structure": "a measured one from the Crystallography Open Database"}, "measured": ["The measured optical gap is 0.6 eV, assuming an indirect gap, at room temperature, from a Tauc plot of absorption, taken here to be of the form with space group Cmc2_1 (Wu et al., Advanced Functional Materials, 2026).", "A measured optical gap includes the effect of vibrations, which usually narrow it, by as much as 1 eV in the widest gaps. The exciton's binding lowers it too, and only some calculations include that. It can lie above a calculated one where the gap is indirect or forbidden, or where it is read from a Tauc plot, which depends on the kind of transition that is assumed."], "ground_state": {"method": "r²SCAN+rVV10", "program": "dft", "energy_above_hull_meV_per_atom": 0, "band_gap_eV": 0.49, "band_gap_with_spin_orbit_eV": 0.38, "magnetic_order": "none"}, "notes_on_the_results": {"on_the_method": {"known_error": "In our tests on 27 semiconductors to which it gave under 1 eV, HSE06 missed the measured gap by 0.2 eV on average."}}, "run_times": {"this_property": ["HSE06 single point with band energies (12 atoms, 81 k-points, bands at 4 k-points): 54 s on 32 vCPUs (AMD EPYC).", "HSE06 single point with band energies (12 atoms, 10 k-points, bands at 3 k-points): 41 s on 16 vCPUs (Intel Xeon).", "HSE06+SOC single point with band energies (12 atoms, 10 k-points, bands at 3 k-points): 2.5 min on 32 vCPUs (AMD EPYC).", "Together these used 2.0 vCPU-hours."]}}